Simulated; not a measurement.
{"formula": "Ti5Te4", "space_group": "I4/m", "property": "dilute substitutional solute", "of": {"solute": "S"}, "method": {"name": "r²SCAN supercell, relaxed in a fixed cell and corrected for its strain", "program": "dft", "known_error": "In pure non-magnetic metals, plain r²SCAN missed 22 measured heats of solution by 0.13 eV on average and up to 0.5, 32 changes of volume by 0.6 Å³ and up to 3.8, with transition metals' the worst, and 18 bindings with a vacancy by 0.07 eV and up to 0.2, and all three heats at saturation were 0.3 to 0.7 eV too high; no compound was checked; no magnet was checked in this functional."}, "notes": ["One atom of S took the place of one of Te or Ti in an antiferromagnetic supercell of 54 atoms that repeats every 10.4 Å, and the atoms were relaxed in the fixed cell. Each of five unlike sites was calculated.", "An element's sites are numbered in the order in which the structure lists them.", "The values leave out spin–orbit coupling."], "caution": "The crystal's structure or ground state is in some doubt; see the notes after the results.", "structure": {"cell": {"a": 10.302, "c": 3.93}, "sites": [["Ti", "2a", 0, 0, 0], ["Ti", "8h", 0.3185, 0.3926, 0], ["Te", "8h", 0.0683, 0.2724, 0]], "relaxed_in": "r²SCAN", "starting_structure": "a measured one from the Crystallography Open Database"}, "values": {"heat_of_solution_from_its_element_eV": null, "heat_of_solution_at_saturation_eV": null, "change_of_volume_Å3_per_solute_atom": null}, "ground_state": {"method": "r²SCAN", "program": "dft", "energy_above_hull_meV_per_atom": 0, "magnetic_order": "antiferromagnetic"}, "notes_on_the_results": {"notes": ["With the S on Te or Te, a check fails. It changes the moments of atoms over 5.0 Å away by up to 0.3 μB, so the supercell has left the crystal's magnetic state. So the numbers below are only as calculated, and none counts as a value.", "Its heat of solution on Te is −2.87 eV, counted from orthorhombic S₈ (space group Fddd), so dissolving it gives off heat. That is for the growth of the host that favours the solute most, with a chemical potential, counted from the element at 0 K, of −1.77 eV for Te, in equilibrium with elemental Ti. The heat would be −2.85 eV on Te, −1.93 eV on Ti2, −1.75 eV on Ti2 and −1.23 eV on Ti1, in the growth that favours each. So those differences needn't be site preferences. The S prefers the site of Te to that of Ti2 by 1.47 eV where the host is grown poorest in Te, and the site of Te to that of Ti2 by 0.29 eV where it is poorest in Ti. At saturation the heat on Te is 0.51 eV, with chemical potentials, counted from the elements at 0 K, of −2.97 eV for S and −1.36 eV for Te, in equilibrium with solid TiS from the Materials Project and solid Ti₂S from the Materials Project. The higher the heat at saturation, the less dissolves.", "With the S on Te, relaxing moves the nearest atoms: 6 Ti by between 0.35 Å inwards and 0.04 Å outwards. The S ends 0.36 Å off the site, and as nearest neighbours has 6 Ti at 2.45 to 2.62 Å. By the cell's stress and the host's bulk modulus, each atom of S would shrink the crystal by 7.7 Å³, or 33% of a mean atom's volume. The solute is set against the supercell relaxed without it, which lies 0.03 eV under the undistorted crystal. The S itself has next to no moment. The cell has a net moment of 2.69 μB.", "On Ti2 the S would change the volume by +7.9 Å³, ends 1.79 Å off the site, and has 5 Ti at 2.33 to 2.41 Å. On Ti2 it would change the volume by +10.0 Å³, ends 2.08 Å off the site, and has 5 Ti at 2.28 to 2.42 Å.", "With the S on Ti1, a check fails. It changes the moments of atoms over 5.2 Å away by up to 0.5 μB, so the supercell has left the crystal's magnetic state. That bears only on a much dearer site's figure.", "No site between the atoms was calculated. Each cell was relaxed again after the S had been pushed 0.3 Å off its place, so that no symmetry could hold it. That lowered the cell's energy by 0.31 eV for the lone S on Ti1, and the results above are for that form. A lower form may still have been missed. Zero-point motion and the entropy of vibrations are left out.", "The remaining notes are on the crystal's structure and ground state.", "Its volume ends 7% larger than in the measured structure from which it began, which is beyond the usual error.", "Only some starts reach its moments, and DFT often gives such a metal moments that the real one lacks, so this one's may not be real.", "In its magnetic order, a distortion strains the crystal by up to 1.7% and shifts atoms by up to 0.07 Å, which is averaged out in the structure that is given."]}, "run_times": {"this_property": ["Choice of a supercell: 2 s on 16 vCPUs (AMD EPYC).", "r²SCAN single point, 14 runs (spin-polarised): from 2.8 min (18 atoms, 360 k-points) to 14 min (54 atoms, 120 k-points) on 16 vCPUs (AMD EPYC), summing to 1.9 h.", "r²SCAN relaxation in a fixed cell, 16 runs (54 atoms, 18 k-points, spin-polarised): from 3.2 min (5 steps) to 26 min (20 steps) on 16 vCPUs (AMD EPYC), summing to 1.9 h.", "Together these used 61 vCPU-hours.", "Its runs, timed or not, include those on the perfect crystal, but not any shared ones behind its elements' energies and its competing phases."]}}